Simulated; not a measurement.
{"material": "amorphous La₂O₃", "defect": "interstitial Mg", "method": "These results are calculated by density functional theory, in the hybrid HSE06 unless a key names another functional. The film is modelled by 6 periodic cells, with no surface, which were chosen from 9 for a low energy and a wide gap. First the learned potential PET-MAD-S 1.6 quenched them from the melt at about 400 K/ps, with springs to keep hot anions from pairing. r²SCAN then aged each by keeping whichever of over 100 local disturbances lowered it, and r²SCAN+rVV10 relaxed it to zero stress. Plain r²SCAN then relaxed its atoms once more. Each site is a random hollow of a cell. The film only relaxes about the defect, and isn't melted or annealed with it, so an impurity that was there during growth may be bonded otherwise. The search can move the defect by a bond or more, and to another place at each charge. Our plane-wave PAW DFT code relaxed each charge at fixed volume and spin, first in r²SCAN (500 eV) from distorted starts and from the neighbouring charges' structures, and then in HSE06 (450 eV) from the best of those, at Γ. Spin–orbit coupling and zero-point motion are left out. Charged cells have Kumagai and Oba's correction, and vertical levels that of Gake et al., both in our own code, with the film's dielectric constants from perturbation theory in r²SCAN, at Γ in one to three of its cells.", "known_error": "In our tests, mostly on vacancies, H and main-group guests in oxides and nitrides, a site's thermodynamic level in HSE06 moved by 0.05 eV in VASP at the same structures (root mean square), by 0.2 in a cell four times as large, and by 0.2 with 60% more starts, which moved a mean of six sites by 0.1. Most hardly moved, and a few by 1 eV or more. Those starts moved HSE06's vertical levels by 0.4 eV, and formation energies in both HSE06 and r²SCAN by 0.2, apart from two sites in Si₃N₄. Where we compared them, HSE06's gaps of such cells lay from about 1.5 eV under measured ones (SiO₂ and AlN) to about 1 over (Nb₂O₅), so whether a level near an edge is in a real film's gap isn't settled.", "check_against_measurements": "In HSE06, eleven vertical levels in amorphous oxides were 0.9 eV from measured absorption, photoemission and detrapping energies (root mean square), which misses our bar of 0.6, though an absorption also has the attraction that these leave out. The error in a change was 1.2 eV, against 2.1 for predicting none. HSE06's thermodynamic levels in two silicate glasses failed against redox potentials in melts: under 80% of pairs were in order, and changes were worse than predicting none. A melt compensates each charge and these cells don't, and the errors follow the defect's charge, by about 1 eV for each unit.", "definitions": "A level is the Fermi level at which two relaxed charges are equal in energy, whatever barrier lies between them. A vertical level keeps the atoms of its first charge, and has no attraction between electron and hole. Each method's edges are its own highest filled and lowest empty levels of the same cell with nothing added. They can be tail states, and they and the film's own traps can lie on the miscoordinated atoms that a fast quench leaves. U is the level at which a charge gains an electron less that at which it loses one. It is given only at sites where every carrier is on or beside the defect, and the spin on the Mg changes in both steps with no bond between anions made or broken, so its mean needn't be the difference of the mean levels. A carrier counts as spread if under about half of it lies in a sphere of 15 atoms' volume. So small a cell can't hold a shallow, hydrogen-like state. A state with no unpaired electron is spin-restricted. Each method has its own state of each charge, which is the lowest that it found, except that one with a spread carrier has to be 0.7 eV lower to count, and one with a carrier trapped elsewhere 0.5 eV. Charges that weren't tried can be lower, as the film itself can trap further carriers. A bond is any contact within 0.45 Å of the covalent radii's sum that no third atom bridges at over 80°. Formation energies have the Fermi level at the method's own valence edge, and exchange atoms with hcp Mg. They leave out what the glass itself gained, where undoing the defect shows a gain. If the Mg held all the change, its formal valence would be the charge. An atom's spin or share is that in its Voronoi cell.", "charges_tried": ["+2", "+1", "0"], "site": "3 of 6", "place_angstrom": [4.6, 0.04, 9.04], "the_host_cells_atoms_by_number_of_bonds_in_r2scan": {"La": {"5": 4, "6": 26, "7": 11, "8": 1}, "O": {"3": 3, "4": 49, "5": 10, "6": 1}}, "structure_before_relaxing_made_from_the_r2scan_host": {"lattice_angstrom": [[12.016, 0.162, -0.108], [0.164, 12.496, -0.089], [-0.107, -0.09, 12.37]], "positions_angstrom": {"La1": [8.09, 1.04, 2.44], "La2": [10.42, 8.41, 5.29], "La3": [-0.1, 2.39, 2.33], "La4": [3.98, 11.62, 10.92], "La5": [6.99, 3.82, 8.95], "La6": [6.84, 1.63, 11.67], "La7": [10.46, 0.33, 5.22], "La8": [6.87, 6.96, 11.58], "La9": [8.24, 8.17, 2.29], "La10": [6.95, 2.65, 5.37], "La11": [9.88, 7.03, 9.17], "La12": [1.73, 8.96, 7.64], "La13": [0.61, 5.46, 6.5], "La14": [4.09, 5.59, 7.23], "La15": [5.44, 10.59, 2.0], "La16": [4.31, 4.54, 11.42], "La17": [10.5, 10.83, 1.85], "La18": [5.06, 8.24, 4.88], "La19": [2.74, 5.06, 3.24], "La20": [1.53, 2.1, 5.25], "La21": [10.28, 0.56, 11.14], "La22": [1.36, 2.12, 11.33], "La23": [0.82, 9.83, 11.17], "La24": [10.09, 4.97, 3.71], "La25": [1.81, 8.53, 3.94], "La26": [10.39, 3.1, 8.25], "La27": [7.29, 0.26, 8.06], "La28": [10.23, 10.38, 8.37], "La29": [7.69, 10.49, 11.68], "La30": [0.91, -0.04, 8.38], "La31": [6.61, 9.13, 8.41], "La32": [4.17, 1.62, 1.96], "La33": [3.94, 2.12, 8.11], "La34": [3.46, 7.8, 0.71], "La35": [1.84, 11.6, 1.88], "La36": [6.62, 4.45, 1.97], "La37": [7.77, 6.21, 6.21], "La38": [7.89, 10.69, 4.97], "La39": [4.38, 11.75, 5.57], "La40": [9.56, 4.2, 12.11], "La41": [11.58, 7.22, 1.03], "La42": [1.01, 6.06, 10.17], "O43": [9.82, 9.05, 0.65], "O44": [1.26, 7.61, 11.94], "O45": [11.86, 8.51, 9.18], "O46": [8.92, 2.59, 10.29], "O47": [5.72, 7.41, 7.06], "O48": [6.34, 10.86, 6.94], "O49": [0.58, 9.56, 2.28], "O50": [10.22, 6.06, 5.81], "O51": [6.15, 2.35, 3.12], "O52": [3.91, 8.79, 2.81], "O53": [0.32, 0.38, 3.64], "O54": [2.62, 3.73, 6.58], "O55": [11.26, 2.4, 12.38], "O56": [11.62, 11.53, 9.78], "O57": [3.37, 6.47, 4.98], "O58": [8.02, 0.51, 4.67], "O59": [4.53, 4.22, 9.1], "O60": [2.13, 6.62, 8.14], "O61": [2.72, 0.95, 9.76], "O62": [5.93, 1.59, 9.54], "O63": [8.09, 8.43, 10.17], "O64": [5.25, 2.86, 0.33], "O65": [6.81, 4.64, 11.18], "O66": [5.87, 10.48, 10.16], "O67": [5.72, 10.38, 4.26], "O68": [11.59, 5.16, 8.44], "O69": [8.32, 2.35, 7.31], "O70": [7.88, 10.73, 2.4], "O71": [11.08, 4.86, 1.6], "O72": [0.34, 4.13, 4.52], "O73": [11.8, 1.82, 9.55], "O74": [8.12, 6.11, 1.14], "O75": [1.67, 6.81, 2.33], "O76": [3.26, 9.58, 5.79], "O77": [7.74, 4.77, 4.2], "O78": [6.17, 4.46, 6.73], "O79": [0.59, 7.74, 5.82], "O80": [8.89, 12.37, 12.69], "O81": [10.71, 6.13, 11.22], "O82": [5.46, 1.21, 6.56], "O83": [3.86, 12.18, 3.16], "O84": [8.54, 5.4, 8.36], "O85": [1.99, 4.29, 11.29], "O86": [2.57, 0.61, 6.73], "O87": [9.27, 11.73, 6.82], "O88": [14.35, 10.63, 9.37], "O89": [2.57, 0.74, 0.43], "O90": [5.75, -0.14, 0.42], "O91": [3.02, 10.16, 12.54], "O92": [4.43, 5.47, 1.65], "O93": [7.6, 8.12, 4.58], "O94": [12.02, 11.83, 0.25], "O95": [8.65, 11.66, 9.81], "O96": [4.6, 6.82, 11.29], "O97": [10.21, 10.54, 4.2], "O98": [9.96, 2.22, 3.42], "O99": [6.44, 8.77, 0.72], "O100": [10.35, 7.37, 3.17], "O101": [0.09, 10.6, 7.09], "O102": [2.34, 2.74, 2.95], "O103": [8.15, 2.97, 0.99], "O104": [11.69, 1.76, 6.62], "O105": [8.92, 8.48, 7.31], "Mg106": [4.6, 0.04, 9.04]}}, "gap_in_hse06_ev": 4.67, "gap_in_r2scan_ev": 3.67, "levels": [{"charges": "+2/+1", "above_valence_edge_in_hse06_ev": 3.99, "below_conduction_edge_in_hse06_ev": 0.68, "above_valence_edge_in_r2scan_ev": 3.26}, {"charges": "+1/0", "above_valence_edge_in_hse06_ev": 4.29, "below_conduction_edge_in_hse06_ev": 0.38, "above_valence_edge_in_r2scan_ev": 3.6}], "vertical_levels": [{"from_charge": "+1", "to_charge": "+2", "above_valence_edge_in_hse06_ev": 2.81, "below_conduction_edge_in_hse06_ev": 1.86}, {"from_charge": "0", "to_charge": "+1", "above_valence_edge_in_hse06_ev": 2.85, "below_conduction_edge_in_hse06_ev": 1.82}], "u_by_charge_in_hse06_ev": {"+1": 0.3}, "states_in_hse06": [{"charge": "+2", "unpaired_electrons": 0, "lowest_of_the_charges_tried_at_fermi_levels": "below 3.99 eV", "formation_energy_in_r2scan_ev": -4.81, "correction_included_in_hse06_ev": 0.43, "bonds_of_the_added_Mg": "O at 1.97, O at 2.03, O at 2.04, O at 2.11 Å", "unpaired_electrons_tried_in_either_method": [0], "starts": {"HSE06": 3, "r²SCAN": 12}, "largest_force_ev_per_angstrom": 0.013, "relaxed_positions_of_atoms_that_moved_over_0.15_angstrom": {"La1": [8.3, 1.11, 2.46], "La4": [4.1, 11.79, 10.95], "La7": [10.57, 0.02, 5.36], "La12": [1.51, 8.93, 7.57], "La16": [4.35, 4.39, 11.46], "La17": [10.67, 10.87, 1.88], "La18": [5.05, 8.44, 5.03], "La19": [2.64, 5.02, 3.43], "La20": [1.4, 2.26, 5.39], "La23": [0.93, 9.88, 11.06], "La29": [7.87, 10.43, 11.82], "La31": [6.9, 9.07, 8.33], "La32": [4.12, 1.93, 2.03], "La34": [3.33, 7.97, 0.73], "La38": [7.82, 10.8, 4.85], "La39": [4.36, 12.02, 5.33], "O48": [5.99, 10.85, 6.94], "O51": [6.3, 2.21, 3.11], "O53": [-0.06, 0.12, 3.34], "O57": [3.41, 6.62, 5.0], "O58": [8.27, 0.55, 4.7], "O64": [5.21, 2.55, 0.1], "O66": [5.43, 10.42, 9.6], "O72": [0.36, 4.27, 4.59], "O76": [3.42, 9.81, 6.27], "O80": [9.08, 12.33, 12.75], "O83": [3.89, 12.3, 3.0], "O87": [9.07, 11.5, 6.82], "O88": [14.54, 10.69, 9.02], "O90": [5.97, -0.45, 0.05], "O92": [4.35, 4.5, 2.04], "O94": [12.13, 11.71, 0.09], "O96": [4.59, 6.64, 11.8], "O98": [9.98, 2.55, 3.36], "O99": [6.55, 8.88, 0.69], "O101": [-0.07, 10.75, 6.96], "O102": [2.18, 2.65, 3.15], "O105": [9.03, 8.39, 7.41], "Mg106": [4.07, -2.05, 8.12]}}, {"charge": "+1", "unpaired_electrons": 1, "carriers": "on or beside the defect", "lowest_of_the_charges_tried_at_fermi_levels": "above 3.99 eV and below 4.29 eV", "formation_energy_in_r2scan_ev": -1.55, "correction_included_in_hse06_ev": 0.15, "bonds_of_the_added_Mg": "O at 1.92, O at 1.96, O at 1.98 Å", "atoms_with_most_spin": [{"atom": "Mg106", "spin": 0.33}, {"atom": "La33", "spin": 0.11, "from_the_added_atom_angstrom": 3.9, "bonds": "O at 2.35, O at 2.41, O at 2.41, O at 2.48, O at 2.54, O at 2.68 Å"}], "other_minima": [{"uncorrected_energy_over_this_in_hse06_ev": -0.23, "unpaired_electrons": 1, "carriers": "some trapped elsewhere in the film"}], "unpaired_electrons_tried_in_either_method": [1], "starts": {"HSE06": 3, "r²SCAN": 20}, "largest_force_ev_per_angstrom": 0.036, "relaxed_positions_of_atoms_that_moved_over_0.15_angstrom": {"La1": [8.39, 1.23, 2.5], "La2": [10.25, 8.35, 5.24], "La3": [0.09, 2.54, 2.3], "La4": [4.01, 12.03, 11.12], "La6": [6.94, 1.68, 11.79], "La7": [10.79, 0.13, 5.15], "La10": [7.02, 2.48, 5.48], "La11": [9.91, 6.88, 9.19], "La12": [1.56, 8.96, 7.51], "La18": [5.02, 8.43, 5.11], "La19": [2.82, 5.17, 3.35], "La20": [1.48, 2.3, 5.31], "La22": [1.28, 2.28, 11.3], "La23": [0.98, 9.88, 11.09], "La27": [7.04, 0.1, 8.31], "La31": [7.0, 9.01, 8.13], "La32": [4.21, 1.69, 2.1], "La37": [7.78, 6.01, 6.2], "La38": [7.85, 10.84, 4.77], "La39": [4.14, 11.78, 5.46], "O46": [8.91, 2.58, 10.44], "O47": [5.89, 7.22, 7.05], "O48": [5.3, 10.12, 6.94], "O51": [6.3, 2.19, 3.19], "O57": [3.43, 6.58, 5.08], "O58": [8.46, 0.55, 4.75], "O61": [2.61, 1.12, 9.8], "O62": [5.86, 1.59, 9.73], "O66": [5.87, 10.64, 9.83], "O67": [5.68, 10.54, 4.24], "O69": [8.2, 2.1, 7.56], "O72": [0.43, 4.29, 4.49], "O76": [2.86, 9.72, 5.62], "O78": [6.17, 4.28, 6.76], "O82": [5.52, 0.98, 6.51], "O84": [8.65, 5.17, 8.32], "O86": [2.49, 0.75, 6.69], "O87": [8.3, 10.86, 7.12], "O88": [14.56, 10.59, 9.12], "O89": [2.57, 0.95, 0.45], "O90": [5.77, -0.23, 0.27], "O91": [3.02, 10.34, 12.47], "O94": [12.01, 11.71, 0.15], "O98": [10.19, 2.43, 3.33], "O101": [-0.24, 10.9, 6.98], "O102": [2.49, 2.83, 3.12], "O105": [9.12, 8.16, 7.4], "Mg106": [4.21, -1.84, 8.62]}}, {"charge": "0", "unpaired_electrons": 0, "carriers": "on or beside the defect", "lowest_of_the_charges_tried_at_fermi_levels": "above 4.29 eV", "formation_energy_in_r2scan_ev": 2.05, "bonds_of_the_added_Mg": "O at 1.98, O at 2.00, La at 3.13, La at 3.61 Å", "other_minima": [{"uncorrected_energy_over_this_in_hse06_ev": -0.23, "unpaired_electrons": 2, "carriers": "some trapped elsewhere in the film"}, {"uncorrected_energy_over_this_in_hse06_ev": -0.08, "unpaired_electrons": 2, "carriers": "some trapped elsewhere in the film"}], "unpaired_electrons_tried_in_either_method": [0, 2], "starts": {"HSE06": 4, "r²SCAN": 34}, "largest_force_ev_per_angstrom": 0.029, "relaxed_positions_of_atoms_that_moved_over_0.15_angstrom": {"La4": [3.87, 11.63, 11.04], "La20": [1.46, 2.23, 5.3], "La31": [6.93, 8.75, 8.36], "La33": [4.03, 1.99, 8.14], "La39": [4.22, 11.89, 5.41], "O43": [9.9, 8.97, 0.76], "O46": [9.03, 2.72, 10.25], "O48": [6.51, 10.65, 7.09], "O54": [2.53, 3.87, 6.55], "O62": [6.09, 1.73, 9.46], "O63": [8.33, 8.58, 10.24], "O66": [5.79, 10.26, 9.95], "O69": [8.34, 2.52, 7.3], "O76": [3.15, 9.67, 5.65], "O83": [3.86, 12.19, 3.01], "O84": [7.88, 6.14, 8.61], "O86": [2.54, 0.78, 6.67], "O88": [14.25, 10.59, 9.52], "O90": [5.76, -0.28, 0.22], "O95": [8.62, 11.85, 9.8], "O99": [6.55, 8.84, 0.6], "O105": [9.08, 8.56, 7.28], "Mg106": [4.79, -1.53, 8.39]}}]}